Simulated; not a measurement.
{"formula": "NaMgF3", "space_group": "Pm-3m", "property": "elastic stiffness", "method": {"name": "r²SCAN, from the stresses under strains of about 1% with the atoms relaxed, at 0 K", "program": "dft", "known_error": "In our tests of r²SCAN on semiconductors and insulators without moments, the bulk modulus was typically 6% from the measured one (167 crystals), and the shear modulus 4%, mostly too high (57)."}, "notes": ["The constants are the independent ones, in Voigt's notation.", "The first three moduli are a polycrystal's, as Hill's means of Reuss's and Voigt's bounds, and they give the sound speeds and the Debye temperature. The hydrostatic bulk modulus is a single crystal's, in the limit of zero pressure. The minimum conductivity is Cahill's estimate of what vibrations alone would carry in the same solid fully disordered, at high temperature, and isn't the crystal's.", "An elastically stable crystal can still have unstable vibrations.", "The remaining notes are on the crystal's structure and ground state.", "A real form can lie above another if it is made at high pressure or temperature. DFT can also misrank two forms, as r²SCAN puts rutile above anatase, and hcp Co above bcc.", "The gap of a halide in r²SCAN is typically 25 to 35% too narrow, by our tests."], "structure": {"cell": {"a": 3.887}, "sites": [["Na", "1a", 0, 0, 0], ["Mg", "1b", 0.5, 0.5, 0.5], ["F", "3c", 0, 0.5, 0.5]], "relaxed_in": "r²SCAN", "starting_structure": "a calculated one from the Materials Project"}, "values": {"bulk_modulus_GPa": 79.2, "shear_modulus_GPa": 48.4, "young_modulus_GPa": 121, "poisson_ratio": 0.25, "elastically_stable": true, "elastic_constants_GPa": {"C11": 166, "C12": 35.7, "C44": 39.5}, "density_g_per_cm3": 2.95, "hydrostatic_bulk_modulus_GPa": 79.2, "bulk_modulus_bounds_GPa": [79.2, 79.2], "shear_modulus_bounds_GPa": [47.0, 49.8], "universal_anisotropy_index": 0.31, "bulk_over_shear_modulus": 1.64, "young_moduli_along_x_y_z_GPa": [154, 154, 154], "linear_compressibilities_along_x_y_z_per_TPa": [4.21, 4.21, 4.21], "longitudinal_sound_speed_km_per_s": 6.98, "transverse_sound_speed_km_per_s": 4.05, "mean_sound_speed_km_per_s": 4.5, "debye_temperature_K": 589, "minimum_lattice_thermal_conductivity_W_per_m_K": 1.6}, "measured": ["Measured on NaMgF3 (perovskite, Pnma): bulk modulus 75.7 GPa (298 K, adiabatic, Voigt-Reuss-Hill average).", "Measured on NaMgF3 (orthorhombic perovskite, Pnma): bulk modulus 81 GPa (powder, XRD equation of state).", "Measured on NaMgF3 (neighborite, perovskite type, Pcmn, Pnma): density 3.058 g/cm³ (X-ray density).", "Measured on NaMgF3 (neighborite, Pnma): density 3.06 g/cm³ (calculated from X-ray cell).", "Measured on NaMgF3 (orthorhombic perovskite): shear modulus 46.7 GPa (298 K, isotropic average).", "Measured on NaMgF3 (Pnma): shear modulus 46.7 GPa (single crystal, Brillouin spectroscopy)."], "ground_state": {"method": "r²SCAN", "program": "dft", "energy_above_hull_meV_per_atom": 50, "magnetic_order": "none"}, "notes_on_the_results": {"notes": ["The remaining notes are on the crystal's structure and ground state.", "The crystal lies 50 meV per atom above another structure of this formula, a measured one (COD 9010943) in space group Pnma."]}, "run_times": {"this_property": ["r²SCAN relaxation in a fixed cell for the elastic constants, 2 runs (5 atoms, 500 k-points, 1 step): 8 s each on 4 vCPUs (Intel Xeon)."]}}